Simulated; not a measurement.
{"formula": "Hf2ON2", "space_group": "P1", "property": "point defect", "of": {"defect": "N vacancy", "site": ["N", "1a", 0.7433, 0.4907, 0.9544]}, "method": {"name": "HSE06 supercell at one k-point, with the atoms held where r²SCAN left them after a search in PBEsol, and corrected for its size", "program": "VASP 6.6.1, with our DFT code for the band gap and the permittivities, and pydefect 0.10.1 for the correction", "known_error": "Seven anion vacancies' levels were 0.5 eV from measured ones on average."}, "notes": ["Charges from +3 to −1 were calculated, in a supercell of 80 atoms whose images lie 10.0 Å apart. There, at one mean-value k-point, away from Γ, VASP relaxed 13 defect structures with PBEsol, and then, with r²SCAN, the best at each charge that the defect held. A relaxation stops, often at its first step in the second functional, once it is predicted to gain under 4 meV more in the first or 8 meV in the second, and that gain is counted. One that runs out of steps may have up to 50 meV left. The size correction (after Kumagai and Oba) uses a static permittivity of 24 to 26 by axis. Of three sites it is on the one that is lowest at a charge of +3, by 0.25 and 0.33 eV in PBEsol. Its other charges were started only there, and on another site its levels may differ. Of the 16 sites that N has, only three were calculated.", "The remaining notes are on the crystal's structure and ground state.", "The gap in r²SCAN is typically 20 to 30% too narrow, by our tests."], "caution": "Some of these results are doubtful; see the notes after them.", "values": {"host_band_gap_eV": 3.16, "stable_charges": [3, 2, 1, 0], "transition_levels": [{"charges": "+3/+2", "above_valence_band_eV": 1.54, "below_conduction_band_eV": 1.61}, {"charges": "+2/+1", "above_valence_band_eV": 1.94, "below_conduction_band_eV": 1.21}, {"charges": "+1/0", "above_valence_band_eV": 3.07, "below_conduction_band_eV": 0.09}]}, "structure": {"cell": {"a": 8.684, "b": 8.703, "c": 8.708, "alpha": 109.33, "beta": 109.51, "gamma": 109.39}, "sites": [["Hf", "1a", 0, 0, 0], ["Hf", "1a", 0.0101, 0.5, 0.5016], ["Hf", "1a", 0.036, 0.2511, 0.7815], ["Hf", "1a", 0.2265, 0.4716, 0.2614], ["Hf", "1a", 0.2621, 0.2144, 0.4668], ["Hf", "1a", 0.2725, 0.7152, 0.9689], ["Hf", "1a", 0.3003, 0.0375, 0.7523], ["Hf", "1a", 0.4831, 0.7432, 0.7117], ["Hf", "1a", 0.5101, 0.001, 0.4894], ["Hf", "1a", 0.5303, 0.5073, 0.0077], ["Hf", "1a", 0.5488, 0.2533, 0.2856], ["Hf", "1a", 0.7275, 0.9585, 0.2493], ["Hf", "1a", 0.7551, 0.7825, 0.5299], ["Hf", "1a", 0.7696, 0.2968, 0.0369], ["Hf", "1a", 0.7929, 0.5306, 0.7409], ["Hf", "1a", 0.9803, 0.7546, 0.2206], ["O", "1a", 0.0552, 0.9895, 0.766], ["O", "1a", 0.0639, 0.7807, 0.0134], ["O", "1a", 0.2375, 0.7772, 0.7392], ["O", "1a", 0.2675, 0.2704, 0.7287], ["O", "1a", 0.2849, 0.238, 0.2262], ["O", "1a", 0.2885, 0.5127, 0.0482], ["O", "1a", 0.5558, 0.0291, 0.7769], ["O", "1a", 0.7884, 0.2304, 0.2672], ["N", "1a", 0.0089, 0.4627, 0.7349], ["N", "1a", 0.024, 0.5448, 0.2754], ["N", "1a", 0.2409, 0.9575, 0.475], ["N", "1a", 0.2532, 0.4657, 0.5156], ["N", "1a", 0.4645, 0.9669, 0.2257], ["N", "1a", 0.4765, 0.727, 0.45], ["N", "1a", 0.5003, 0.2602, 0.0321], ["N", "1a", 0.5177, 0.7343, 0.9622], ["N", "1a", 0.5436, 0.2743, 0.5446], ["N", "1a", 0.7433, 0.4907, 0.9544], ["N", "1a", 0.7447, 0.7663, 0.7746], ["N", "1a", 0.7518, 0.7271, 0.2706], ["N", "1a", 0.7752, 0.5336, 0.4843], ["N", "1a", 0.7886, 0.047, 0.5361], ["N", "1a", 0.9653, 0.2254, 0.984], ["N", "1a", 0.9786, 0.0157, 0.2351]], "relaxed_in": "r²SCAN", "starting_structure": "a calculated one from the Materials Project"}, "ground_state": {"method": "r²SCAN", "program": "our DFT code", "energy_above_hull_meV_per_atom": 6, "magnetic_order": "none"}, "notes_on_the_results": {"notes": ["VASP then ran HSE06 on five of the defect's structures and on the perfect cell, with the atoms held. Those are the states that were stable in r²SCAN or might become so, and the hybrid hasn't tested any other charge. The valence-band top is the perfect cell's highest level, moved by r²SCAN's step from its k-point to the true top, and the gap of 3.2 eV is HSE06's by our DFT code. These values leave out spin–orbit coupling, which hardly changes the ground state's gap.", "As the Fermi level rises through the gap, the defect's charge goes from +3 to +2, then +1, then 0. (+3/+2) lies 1.54 eV above the valence-band top and 1.61 eV below the conduction-band bottom. (+2/+1) lies 1.94 eV above the valence-band top and 1.21 eV below the conduction-band bottom. (+1/0) lies 3.07 eV above the valence-band top and 0.09 eV below the conduction-band bottom. No negative state was found to be stable in the gap (though the crossing (0/−1) lies only 0.16 eV inside the conduction band).", "Counting from the valence-band top, the study from r²SCAN's energies, in the same gap, has (+3/+2) at 1.48 eV; (+2/+1) at 1.94 eV; (+1/0) at 2.96 eV.", "At a charge of +3, its 4 nearest Hf (at first 2.09 to 2.24 Å away) move about 0.25 Å outwards. At a charge of +2, with one unpaired electron and 61% of the atoms' spin on four Hf, its 4 nearest Hf (at first 2.09 to 2.24 Å away) move about 0.15 Å outwards. At a charge of +1, its 4 nearest Hf (at first 2.09 to 2.24 Å away) move about 0.1 Å outwards. At a charge of 0, with one unpaired electron and 48% of the atoms' spin on two Hf, its 4 nearest Hf (at first 2.09 to 2.24 Å away) move about 0.05 Å outwards.", "HSE06 often makes so wide a gap too narrow, by a few tenths of an eV or, in the widest, by over 2 eV, so levels may lie further from one edge or both than is given, and one just inside the true gap may be missed.", "The remaining notes are on the crystal's structure and ground state.", "The crystal lies 6 meV per atom above another structure of this formula, one from the Materials Project in space group P1 too but with its atoms arranged differently."]}, "run_times": {"this_property": ["Our DFT code, r²SCAN single point (40 atoms, 3×3×3 k-mesh): 17 s on 16 vCPUs (AMD EPYC).", "Our DFT code, HSE06 single point with band energies (40 atoms, 3×3×3 k-mesh, bands at 3 k-points): 11 min on 32 vCPUs (Intel Xeon).", "Our DFT code, r²SCAN single point with band energies (40 atoms, 48 k-points, bands at 4 k-points): 1.7 min on 16 vCPUs (Intel Xeon).", "Our DFT code, r²SCAN DFPT Γ-point phonons, permittivity and Born charges with their ground state (40 atoms, 3×3×3 k-mesh, further k-points of its own for the field's response): 9.5 min on 16 vCPUs (AMD EPYC).", "pydefect, finite-size charge corrections, 19 runs: 2 to 3 s each on 4 vCPUs, summing to 46 s.", "Its runs, timed or not, include those on the perfect crystal, and the semilocal search for the defect's structures."]}}